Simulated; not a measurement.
{"formula": "LaCrMnC2", "space_group": "I-4m2", "property": "relaxed structure and formation energy", "method": {"name": "r²SCAN", "program": "dft", "known_error": "On magnetic metals in our tests, it missed measured formation enthalpies by 0.08 eV per atom and volumes by 2% on average. Its competing phases and elements may have used any of our builds. Put on one zero, their energies agreed within 0.13 meV per atom in nine of ten, but about one magnetic run in fifty ended in another state."}, "notes": ["A learned potential took the relaxation's first steps, and DFT finished it. No distortion of lower symmetry was looked for, except any that an order of spins or orbitals brings, so the crystal may be unstable against one.", "The hull is built from a list of measured and predicted phases of these elements, in the same method. Most of those were relaxed by a learned potential and then loosely by DFT, which in a few left the potential's cell as it was.", "In our tests the cohesive energies of 22 transition metals missed by 0.4 eV per atom on average, and a compound carries its elements' errors in proportion.", "The states at the Fermi level are averaged over about 0.1 eV.", "Our list of phases has no other structure of this formula, so none was compared.", "r²SCAN puts the magnetic metals Cr, Fe and Co too low in energy beside many of their compounds, so one that has been made can seem unstable, most of all where that element is among its competing phases. In our tests, the formation energies of CoSb, Co₂P, Zr₂Co, HfCo₂, FeGe, FeSi and Cr₃Si lay about 0.1 to 0.2 eV per atom above measured ones, but those of Pt's alloys with Cr or Fe (CrPt₃, FePt, FePt₃ and Fe₃Pt) lay about as far below.", "r²SCAN can give a metal moments that are too large, or that the real one lacks, and can choose the wrong order."], "caution": "Some of these results are doubtful; see the notes after them.", "values": {"formation_energy_eV_per_atom": -0.145, "energy_above_hull_meV_per_atom": 92, "cohesive_energy_eV_per_atom": 5.32, "band_gap_eV": 0.0, "states_at_fermi_level_per_eV_per_atom": 0.36, "unenhanced_sommerfeld_coefficient_mJ_per_K2_per_mol_of_atoms": 0.86, "density_g_per_cm3": 6.82, "volume_Å3_per_atom": 13.15, "magnetic_order": "ferrimagnetic", "kind_of_order_is_decided_in_this_method": true, "net_moment_μB_per_formula_unit": 1.21, "dimensions_of_bonding": 3, "is_polar": false, "nearest_neighbours_Å": {"Cr–C": 2.03, "Mn–C": 2.03, "La–C": 2.97}, "neighbours": {"La": "8 C at 2.97 Å, 4 Cr at 3.27 Å, 4 Mn at 3.27 Å and 4 La at 3.44 Å [LaC₈ cube]", "Cr": "4 C at 2.03 Å, 4 Mn at 2.43 Å and 4 La at 3.27 Å [CrC₄ tetrahedron, angles 107 to 115°]", "Mn": "4 C at 2.03 Å, 4 Cr at 2.43 Å and 4 La at 3.27 Å [MnC₄ tetrahedron, angles 107 to 115°]", "C": "2 Cr at 2.03 Å, 2 Mn at 2.03 Å and 4 La at 2.97 Å"}, "shortest_distances_of_other_pairs_Å": {"Cr–Cr": 3.44, "Mn–Mn": 3.44}, "lowest_mixture_of_other_formulas": [{"formula": "La11Mn3C18", "space_group": "R-3", "share_of_atoms": 0.582, "formation_energy_eV_per_atom": -0.378, "structure_is_from": "the Materials Project"}, {"formula": "Mn2C", "space_group": "Pnnm", "share_of_atoms": 0.218, "formation_energy_eV_per_atom": -0.077, "structure_is_by_analogy": true}, {"formula": "Cr", "share_of_atoms": 0.2}], "energy_above_that_mixture_meV_per_atom": 92}, "structure": {"cell": {"a": 3.436, "c": 11.14}, "sites": [["La", "2a", 0, 0, 0], ["Cr", "2c", 0, 0.5, 0.25], ["Mn", "2d", 0, 0.5, 0.75], ["C", "4e", 0, 0, 0.3474]], "relaxed_in": "r²SCAN", "before_relaxation": {"source": "a calculated one from the Alexandria database", "space_group": "I-4m2", "cell": {"a": 3.455, "c": 10.912}, "sites": [["La", "2a", 0, 0, 0], ["Cr", "2c", 0, 0.5, 0.25], ["Mn", "2d", 0, 0.5, 0.75], ["C", "4e", 0, 0, 0.3415]]}}, "notes_on_the_results": {"notes": ["Through its 8 C, La shares faces with 4 La, edges with 4 La, 4 Cr and 4 Mn, and corners with 8 Cr and 8 Mn. Through its 4 C, Cr shares edges with 4 La and 4 Mn, and corners with 8 La and 4 Cr (Cr–C–Cr 115°). Through its 4 C, Mn shares edges with 4 La and 4 Cr, and corners with 8 La and 4 Mn (Mn–C–Mn 115°).", "The formation energy is relative to double hcp La, antiferromagnetic bcc Cr, antiferromagnetic δ-Mn (lower in r²SCAN than its usual form) and graphite.", "Against the structure on which the magnetic orders were first compared, the lowest one's relaxation strains the crystal by up to 1.6% and shifts atoms by up to 0.07 Å."]}, "run_times": {"relaxation_and_ground_state": ["The learned potential PET-OMat, first guess at the structure, which DFT may not use (5 atoms): 11 s on 4 vCPUs (Intel Xeon).", "r²SCAN single point, 18 runs: from 8 s (5 atoms, 147 k-points, spin-polarised) to 27 s (10 atoms, 256 k-points, spin-polarised, light settings) on 4 vCPUs (AMD EPYC), summing to 4.5 min.", "r²SCAN single point, 5 runs (spin-polarised): from 14 s (10 atoms, 288 k-points, light settings) to 40 s (20 atoms, 128 k-points, light settings) on 16 vCPUs (AMD EPYC), summing to 2.0 min.", "r²SCAN relaxation, 2 runs (5 atoms, 576 k-points, spin-polarised): 23 s (5 steps) and 24 s (6 steps) on 4 vCPUs (AMD EPYC).", "r²SCAN relaxation, 3 runs (spin-polarised): from 19 s (10 atoms, 288 k-points, 6 steps) to 31 s (20 atoms, 144 k-points, 6 steps) on 16 vCPUs (AMD EPYC), summing to 71 s.", "r²SCAN single point with band energies (5 atoms, 1,568 k-points, bands at 283 k-points, spin-polarised): 15 s on 16 vCPUs (AMD EPYC).", "Together these used 77 vCPU-minutes."]}}